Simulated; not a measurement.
{"formula": "Zr3IrPd", "space_group": "Cmcm", "property": "optical response and colour of a metal", "method": {"name": "r²SCAN", "program": "dft", "known_error": "In our tests on 21 metals, its reflectance near 633 nm missed the measured one by 4 percentage points in the median, but by 19 to 28 in copper, TiN and AuAl₂, and in an earlier test by 38 in VN."}, "notes": ["The spectrum is that of independent particles, without local fields or spin–orbit coupling. The free electrons' damping isn't calculated, but taken as 0.1 eV. The transitions between bands are smeared by 0.1 eV, and their lifetimes, which would smooth peaks and dips, are left out.", "A reflectance is a flat surface's at normal incidence, and the colour is that of its mirror reflection in daylight. They and ε are means over polarisations. The film is free-standing and has that mean ε, and the sunlight is AM1.5G. The sphere is far smaller than the wavelength, and a value for a range is a mean over photon energy.", "The lowest plasmon is taken as the first energy at which ε₁ rises through zero with an ε₂ under 2, or under 5 if that zero is sharp. The strongest peak of energy loss can lie far higher. Over 8 eV ε₁ often grazes zero, so the plasmon can be many eV wide, and another zero could have counted. Its energy hasn't been tested against measurement."], "structure": {"cell": {"a": 4.724, "b": 17.041, "c": 4.743}, "sites": [["Zr", "4c", 0, 0.0585, 0.25], ["Zr", "4c", 0, 0.2499, 0.25], ["Zr", "4c", 0, 0.4411, 0.25], ["Ir", "4c", 0, 0.8398, 0.25], ["Pd", "4c", 0, 0.6515, 0.25]], "relaxed_in": "r²SCAN", "starting_structure": "a calculated one from the Alexandria database"}, "values": {"unscreened_plasma_energy_of_free_electrons_eV": 2.98, "least_unscreened_plasma_energy_over_polarisations_eV": 2.8, "polarisation_of_plasmon_and_onset": "along c", "lowest_plasmon_eV": 12.28, "interband_onset_eV": null, "reflectance_percent": {"450 nm": 50, "550 nm": 55, "633 nm": 62, "650 nm": 63}, "permittivity_at_633_nm": {"ε1": -7.2, "ε2": 20}, "interband_ε2": {"0.5 eV": 102, "0.75 eV": 69, "1 eV": 48, "1.25 eV": 35, "1.5 eV": 33, "2 eV": 19, "3 eV": 12, "5 eV": 12}, "plasmonic_quality_−ε1/ε2_at_633_nm": 0.36, "colour_CIELAB": {"L*": 79, "a*": 2, "b*": 6, "C*": 7}, "sunlight_absorbed_by_an_opaque_piece_percent": 39, "daylight_through_a_10_nm_film_percent": 25, "width_of_hyperbolic_range_eV": 0.0, "absorption_of_a_small_sphere_in_water_um2_per_um3": {"400 to 700 nm": 17, "700 to 1350 nm": 4.1}, "mean_interband_ε2_from_800_to_2500_nm": 53}, "ground_state": {"method": "r²SCAN", "program": "dft", "energy_above_hull_meV_per_atom": 69, "magnetic_order": "none"}, "notes_on_the_results": {"notes": ["The free electrons' plasma energy is 2.98 eV (2.8 along a, 2.9 along b and 3.2 along c). The plasmon is given for light polarised along c, where the crystal conducts best. That polarisation's ε₁ first rises through zero at 2.98 eV, but with an ε₂ of 11 that is too damped to count as a plasmon. The lowest zero that is sharp, or has little loss, is the plasmon at 12.28 eV.", "Up to 8 eV, the mean ε₂ of the transitions between bands has a local peak of 14 at 4.5 eV. For light polarised along c, the ε₂ of the transitions between bands is already over 1 at 0.3 eV, the lowest energy that is looked at, so no onset is given. A clear window, in which it stays under 1 just above the plasmon, is looked for only where the plasmon lies under 5 eV.", "At 633 nm, depending on the polarisation, it reflects 61% along a, 64% along b and 60% along c, a contrast of 4 points.", "The absorption of a small sphere of it in water has no strong, clear peak between 0.5 and 5 eV, but rises to 42 μm² per μm³ by 5 eV. The sphere's plasmon needs ε₁ near −3.5 and a small ε₂.", "From 2.51 eV to 2.97 eV, ε₁ is negative for one polarisation and positive for another, and that is the widest of several such stretches. But to count as hyperbolic it has to be larger in size than ε₂ in both, and no such range is 0.05 eV wide. Within that stretch it comes nearest at 2.84 eV, where ε is −1.6 + 11i along a, 1.6 + 13i along b and −2.2 + 11i along c."]}, "run_times": {"this_property": ["r²SCAN single point with independent-particle optics (10 atoms, 336 k-points, 168-point k-mesh for the optics, 178 bands, k·p interpolation between the k-points): 2.8 min on 4 vCPUs (Intel Xeon)."]}}